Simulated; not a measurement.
{"series": "the step X–H → bare X + H in a nearby bond (X is the site's own atom), at the dangling bonds in a stack of SiO₂ on strained Si₀.₇₅Ge₀.₂₅(110)", "what_changes": "the site", "about": "These values are gathered from the members' own records, and the series may have further members that aren't given here. A pair of members is compared in the methods that have both. The methods disagree on it if two put it in opposite orders, each by more than any stated margin, and it's otherwise too close to tell if one is within that margin. Signs are counted likewise. A percentage is null where the mean size is within the margin. Agreement between methods doesn't show that they're right.", "quantities": [{"quantity": "the barrier from the start, in eV", "methods_and_checks": ["Plane-wave PAW DFT, with waves that fade out about a cutoff of 510 eV and end at 561, the one k-point (¼, ¼, ¼) and 0.01 eV of Gaussian smearing. A learned potential proposed each route, and r²SCAN and HSE06 each relaxed its ends and its elastic band, unless a member's note says otherwise. The other hybrids are single points on HSE06's path, and the other functionals on r²SCAN's. Each member has its own lowest route, so the partner atoms can differ, as well as what the series changes. A route has a start and an end. Each is this route's own local minimum, with the reactants or the products side by side, and their lowest form can lie well under it. Against 10 measured activation energies of H₂'s reaction with dangling bonds and of the H's loss, with zero-point terms, HSE06 was 0.35 eV off on average (16% of their size). That missed our marks, but beat predicting no change between like cases. The others' mean misses were: HISS 0.36 eV (17%), r²SCAN 0.39 eV (18%). At the Si and Ge of a channel, its barriers counted from H₂ in the gas were on average 0.33 eV too low (21%), and its energies to free an H atom 0.48 eV too high (18%). Some of the measured barriers count from H₂ dissolved in the oxide, which could move that first error by 0.1 eV (6%) either way. Those are all in Si, SiGe, SiC or SiO₂, and no other material's, passivant's or step's energy was checked."], "members": [{"member": "a dangling bond on Si, backed by three Si (a centre of the Pb family), at H121, 0.9 Å into the Si₀.₇₅Ge₀.₂₅ from interface 1, strained Si₀.₇₅Ge₀.₂₅(110) under SiO₂", "HSE06": 2.67, "HISS": 2.95, "r²SCAN": 2.54, "RPBE": 2.41}, {"member": "a dangling bond on Si, backed by three Si (a centre of the Pb family), at H124, 0.7 Å into the Si₀.₇₅Ge₀.₂₅ from interface 2, strained Si₀.₇₅Ge₀.₂₅(110) under SiO₂", "HSE06": 2.75, "HISS": 3.04, "r²SCAN": 2.64, "RPBE": 2.5}, {"member": "a dangling bond on Si, backed by two O and one Si, at H123, 1.4 Å into the amorphous SiO₂ from interface 1, strained Si₀.₇₅Ge₀.₂₅(110) under SiO₂", "note": "In HSE06 and r²SCAN H232 ends on Si113 alone, and not midway in a bond.", "HSE06": 3.13, "HISS": 3.37, "r²SCAN": 2.98, "RPBE": 2.86}, {"member": "a dangling bond on Si, backed by two Si and one Ge, at H125, 0.8 Å into the Si₀.₇₅Ge₀.₂₅ from interface 2, strained Si₀.₇₅Ge₀.₂₅(110) under SiO₂", "note": "In HSE06 the path from the end has to climb at least 1.30 eV out of a well past the top, which is more than its barrier. So no rate is given that way. In HSE06 the path passes a well of at least 1.30 eV, so it is more than one step, and only one of its tops was climbed. In r²SCAN the path from the end has to climb at least 1.03 eV out of a well past the top, which is more than its barrier. So no rate is given that way. In r²SCAN the path passes a well of at least 1.03 eV, so it is more than one step, and only one of its tops was climbed. In r²SCAN another route's end, with the products placed otherwise, lies 0.06 eV under this one's, so the barrier from there is that much higher.", "HSE06": 2.71, "HISS": 3.01, "r²SCAN": 2.61, "RPBE": 2.42}], "agreement": {"margin": 0.05, "all methods": {"on_each_member's_sign": {"agree": 4, "disagree": 0}, "on_each_pair's_order": {"agree": 4, "disagree": 0, "too_close_to_tell": 2}}, "HISS against HSE06": {"on_each_member's_sign": {"agree": 4, "disagree": 0}, "on_each_pair's_order": {"agree": 4, "disagree": 0, "too_close_to_tell": 2}, "mean_difference": 0.278, "mean_absolute_difference_as_percent_of_the_mean_size": 9.9, "mean_absolute_difference_in_changes_between_members_as_percent_of_their_mean_size": 13.4}, "r²SCAN against HSE06": {"on_each_member's_sign": {"agree": 4, "disagree": 0}, "on_each_pair's_order": {"agree": 4, "disagree": 0, "too_close_to_tell": 2}, "mean_difference": -0.122, "mean_absolute_difference_as_percent_of_the_mean_size": 4.4, "mean_absolute_difference_in_changes_between_members_as_percent_of_their_mean_size": 12.0}, "RPBE against HSE06": {"on_each_member's_sign": {"agree": 4, "disagree": 0}, "on_each_pair's_order": {"agree": 4, "disagree": 0, "too_close_to_tell": 2}, "mean_difference": -0.267, "mean_absolute_difference_as_percent_of_the_mean_size": 9.5, "mean_absolute_difference_in_changes_between_members_as_percent_of_their_mean_size": 9.2}}}, {"quantity": "the reverse barrier, in eV", "methods_and_checks": ["Plane-wave PAW DFT, with waves that fade out about a cutoff of 510 eV and end at 561, the one k-point (¼, ¼, ¼) and 0.01 eV of Gaussian smearing. A learned potential proposed each route, and r²SCAN and HSE06 each relaxed its ends and its elastic band, unless a member's note says otherwise. The other hybrids are single points on HSE06's path, and the other functionals on r²SCAN's. Each member has its own lowest route, so the partner atoms can differ, as well as what the series changes. A route has a start and an end. Each is this route's own local minimum, with the reactants or the products side by side, and their lowest form can lie well under it. Against 10 measured activation energies of H₂'s reaction with dangling bonds and of the H's loss, with zero-point terms, HSE06 was 0.35 eV off on average (16% of their size). That missed our marks, but beat predicting no change between like cases. The others' mean misses were: HISS 0.36 eV (17%), r²SCAN 0.39 eV (18%). At the Si and Ge of a channel, its barriers counted from H₂ in the gas were on average 0.33 eV too low (21%), and its energies to free an H atom 0.48 eV too high (18%). Some of the measured barriers count from H₂ dissolved in the oxide, which could move that first error by 0.1 eV (6%) either way. Those are all in Si, SiGe, SiC or SiO₂, and no other material's, passivant's or step's energy was checked."], "members": [{"member": "a dangling bond on Si, backed by three Si (a centre of the Pb family), at H121, 0.9 Å into the Si₀.₇₅Ge₀.₂₅ from interface 1, strained Si₀.₇₅Ge₀.₂₅(110) under SiO₂", "HSE06": 0.82, "HISS": 0.94, "r²SCAN": 0.78, "RPBE": 0.69}, {"member": "a dangling bond on Si, backed by three Si (a centre of the Pb family), at H124, 0.7 Å into the Si₀.₇₅Ge₀.₂₅ from interface 2, strained Si₀.₇₅Ge₀.₂₅(110) under SiO₂", "HSE06": 0.71, "HISS": 0.83, "r²SCAN": 0.67, "RPBE": 0.6}, {"member": "a dangling bond on Si, backed by two O and one Si, at H123, 1.4 Å into the amorphous SiO₂ from interface 1, strained Si₀.₇₅Ge₀.₂₅(110) under SiO₂", "note": "In HSE06 and r²SCAN H232 ends on Si113 alone, and not midway in a bond.", "HSE06": 0.69, "HISS": 0.72, "r²SCAN": 0.43, "RPBE": 0.54}, {"member": "a dangling bond on Si, backed by two Si and one Ge, at H125, 0.8 Å into the Si₀.₇₅Ge₀.₂₅ from interface 2, strained Si₀.₇₅Ge₀.₂₅(110) under SiO₂", "note": "In HSE06 the path from the end has to climb at least 1.30 eV out of a well past the top, which is more than its barrier. So no rate is given that way. In HSE06 the path passes a well of at least 1.30 eV, so it is more than one step, and only one of its tops was climbed. In r²SCAN the path from the end has to climb at least 1.03 eV out of a well past the top, which is more than its barrier. So no rate is given that way. In r²SCAN the path passes a well of at least 1.03 eV, so it is more than one step, and only one of its tops was climbed. In r²SCAN another route's end, with the products placed otherwise, lies 0.06 eV under this one's, so the barrier from there is that much higher.", "HSE06": 0.64, "HISS": 0.77, "r²SCAN": 0.6, "RPBE": 0.52}], "agreement": {"margin": 0.05, "all methods": {"on_each_member's_sign": {"agree": 4, "disagree": 0}, "on_each_pair's_order": {"agree": 4, "disagree": 0, "too_close_to_tell": 2}}, "HISS against HSE06": {"on_each_member's_sign": {"agree": 4, "disagree": 0}, "on_each_pair's_order": {"agree": 4, "disagree": 0, "too_close_to_tell": 2}, "mean_difference": 0.1, "mean_absolute_difference_as_percent_of_the_mean_size": 14.0, "mean_absolute_difference_in_changes_between_members_as_percent_of_their_mean_size": 53.6}, "r²SCAN against HSE06": {"on_each_member's_sign": {"agree": 4, "disagree": 0}, "on_each_pair's_order": {"agree": 4, "disagree": 0, "too_close_to_tell": 2}, "mean_difference": -0.095, "mean_absolute_difference_as_percent_of_the_mean_size": 13.3, "mean_absolute_difference_in_changes_between_members_as_percent_of_their_mean_size": 117.9}, "RPBE against HSE06": {"on_each_member's_sign": {"agree": 4, "disagree": 0}, "on_each_pair's_order": {"agree": 4, "disagree": 0, "too_close_to_tell": 2}, "mean_difference": -0.127, "mean_absolute_difference_as_percent_of_the_mean_size": 17.8, "mean_absolute_difference_in_changes_between_members_as_percent_of_their_mean_size": 23.2}}}, {"quantity": "the reaction energy, in eV", "methods_and_checks": ["Plane-wave PAW DFT, with waves that fade out about a cutoff of 510 eV and end at 561, the one k-point (¼, ¼, ¼) and 0.01 eV of Gaussian smearing. A learned potential proposed each route, and r²SCAN and HSE06 each relaxed its ends and its elastic band, unless a member's note says otherwise. The other hybrids are single points on HSE06's path, and the other functionals on r²SCAN's. Each member has its own lowest route, so the partner atoms can differ, as well as what the series changes. A route has a start and an end. Each is this route's own local minimum, with the reactants or the products side by side, and their lowest form can lie well under it. Against 10 measured activation energies of H₂'s reaction with dangling bonds and of the H's loss, with zero-point terms, HSE06 was 0.35 eV off on average (16% of their size). That missed our marks, but beat predicting no change between like cases. The others' mean misses were: HISS 0.36 eV (17%), r²SCAN 0.39 eV (18%). At the Si and Ge of a channel, its barriers counted from H₂ in the gas were on average 0.33 eV too low (21%), and its energies to free an H atom 0.48 eV too high (18%). Some of the measured barriers count from H₂ dissolved in the oxide, which could move that first error by 0.1 eV (6%) either way. Those are all in Si, SiGe, SiC or SiO₂, and no other material's, passivant's or step's energy was checked."], "members": [{"member": "a dangling bond on Si, backed by three Si (a centre of the Pb family), at H121, 0.9 Å into the Si₀.₇₅Ge₀.₂₅ from interface 1, strained Si₀.₇₅Ge₀.₂₅(110) under SiO₂", "HSE06": 1.85, "HISS": 2.01, "r²SCAN": 1.76, "RPBE": 1.73}, {"member": "a dangling bond on Si, backed by three Si (a centre of the Pb family), at H124, 0.7 Å into the Si₀.₇₅Ge₀.₂₅ from interface 2, strained Si₀.₇₅Ge₀.₂₅(110) under SiO₂", "HSE06": 2.04, "HISS": 2.21, "r²SCAN": 1.97, "RPBE": 1.9}, {"member": "a dangling bond on Si, backed by two O and one Si, at H123, 1.4 Å into the amorphous SiO₂ from interface 1, strained Si₀.₇₅Ge₀.₂₅(110) under SiO₂", "note": "In HSE06 and r²SCAN H232 ends on Si113 alone, and not midway in a bond.", "HSE06": 2.44, "HISS": 2.65, "r²SCAN": 2.55, "RPBE": 2.32}, {"member": "a dangling bond on Si, backed by two Si and one Ge, at H125, 0.8 Å into the Si₀.₇₅Ge₀.₂₅ from interface 2, strained Si₀.₇₅Ge₀.₂₅(110) under SiO₂", "note": "In HSE06 the path from the end has to climb at least 1.30 eV out of a well past the top, which is more than its barrier. So no rate is given that way. In HSE06 the path passes a well of at least 1.30 eV, so it is more than one step, and only one of its tops was climbed. In r²SCAN the path from the end has to climb at least 1.03 eV out of a well past the top, which is more than its barrier. So no rate is given that way. In r²SCAN the path passes a well of at least 1.03 eV, so it is more than one step, and only one of its tops was climbed. In r²SCAN another route's end, with the products placed otherwise, lies 0.06 eV under this one's, so the barrier from there is that much higher.", "HSE06": 2.07, "HISS": 2.25, "r²SCAN": 2.01, "RPBE": 1.9}], "agreement": {"margin": 0.05, "all methods": {"on_each_member's_sign": {"agree": 4, "disagree": 0}, "on_each_pair's_order": {"agree": 5, "disagree": 0, "too_close_to_tell": 1}}, "HISS against HSE06": {"on_each_member's_sign": {"agree": 4, "disagree": 0}, "on_each_pair's_order": {"agree": 5, "disagree": 0, "too_close_to_tell": 1}, "mean_difference": 0.18, "mean_absolute_difference_as_percent_of_the_mean_size": 8.6, "mean_absolute_difference_in_changes_between_members_as_percent_of_their_mean_size": 8.9}, "r²SCAN against HSE06": {"on_each_member's_sign": {"agree": 4, "disagree": 0}, "on_each_pair's_order": {"agree": 5, "disagree": 0, "too_close_to_tell": 1}, "mean_difference": -0.0275, "mean_absolute_difference_as_percent_of_the_mean_size": 3.9, "mean_absolute_difference_in_changes_between_members_as_percent_of_their_mean_size": 33.9}, "RPBE against HSE06": {"on_each_member's_sign": {"agree": 4, "disagree": 0}, "on_each_pair's_order": {"agree": 5, "disagree": 0, "too_close_to_tell": 1}, "mean_difference": -0.138, "mean_absolute_difference_as_percent_of_the_mean_size": 6.5, "mean_absolute_difference_in_changes_between_members_as_percent_of_their_mean_size": 9.4}}}, {"quantity": "the top's height over the separated reactants, with the site neutral, any molecule in the gas and any carrier at the band edge of Si₀.₇₅Ge₀.₂₅, in eV", "methods_and_checks": ["Plane-wave PAW DFT, with waves that fade out about a cutoff of 510 eV and end at 561, the one k-point (¼, ¼, ¼) and 0.01 eV of Gaussian smearing. A learned potential proposed each route, and r²SCAN and HSE06 each relaxed its ends and its elastic band, unless a member's note says otherwise. The other hybrids are single points on HSE06's path, and the other functionals on r²SCAN's. Each member has its own lowest route, so the partner atoms can differ, as well as what the series changes. A route has a start and an end. Each is this route's own local minimum, with the reactants or the products side by side, and their lowest form can lie well under it. Against 10 measured activation energies of H₂'s reaction with dangling bonds and of the H's loss, with zero-point terms, HSE06 was 0.35 eV off on average (16% of their size). That missed our marks, but beat predicting no change between like cases. The others' mean misses were: HISS 0.36 eV (17%), r²SCAN 0.39 eV (18%). At the Si and Ge of a channel, its barriers counted from H₂ in the gas were on average 0.33 eV too low (21%), and its energies to free an H atom 0.48 eV too high (18%). Some of the measured barriers count from H₂ dissolved in the oxide, which could move that first error by 0.1 eV (6%) either way. Those are all in Si, SiGe, SiC or SiO₂, and no other material's, passivant's or step's energy was checked."], "members": [{"member": "a dangling bond on Si, backed by three Si (a centre of the Pb family), at H121, 0.9 Å into the Si₀.₇₅Ge₀.₂₅ from interface 1, strained Si₀.₇₅Ge₀.₂₅(110) under SiO₂", "HSE06": 2.67, "HISS": 2.95, "r²SCAN": 2.54, "RPBE": 2.41}, {"member": "a dangling bond on Si, backed by three Si (a centre of the Pb family), at H124, 0.7 Å into the Si₀.₇₅Ge₀.₂₅ from interface 2, strained Si₀.₇₅Ge₀.₂₅(110) under SiO₂", "HSE06": 2.75, "HISS": 3.04, "r²SCAN": 2.64, "RPBE": 2.5}, {"member": "a dangling bond on Si, backed by two O and one Si, at H123, 1.4 Å into the amorphous SiO₂ from interface 1, strained Si₀.₇₅Ge₀.₂₅(110) under SiO₂", "note": "In HSE06 and r²SCAN H232 ends on Si113 alone, and not midway in a bond.", "HSE06": 3.13, "HISS": 3.37, "r²SCAN": 2.98, "RPBE": 2.86}, {"member": "a dangling bond on Si, backed by two Si and one Ge, at H125, 0.8 Å into the Si₀.₇₅Ge₀.₂₅ from interface 2, strained Si₀.₇₅Ge₀.₂₅(110) under SiO₂", "note": "In HSE06 the path from the end has to climb at least 1.30 eV out of a well past the top, which is more than its barrier. So no rate is given that way. In HSE06 the path passes a well of at least 1.30 eV, so it is more than one step, and only one of its tops was climbed. In r²SCAN the path from the end has to climb at least 1.03 eV out of a well past the top, which is more than its barrier. So no rate is given that way. In r²SCAN the path passes a well of at least 1.03 eV, so it is more than one step, and only one of its tops was climbed. In r²SCAN another route's end, with the products placed otherwise, lies 0.06 eV under this one's, so the barrier from there is that much higher.", "HSE06": 2.71, "HISS": 3.01, "r²SCAN": 2.61, "RPBE": 2.42}], "agreement": {"margin": 0.05, "all methods": {"on_each_member's_sign": {"agree": 4, "disagree": 0}, "on_each_pair's_order": {"agree": 4, "disagree": 0, "too_close_to_tell": 2}}, "HISS against HSE06": {"on_each_member's_sign": {"agree": 4, "disagree": 0}, "on_each_pair's_order": {"agree": 4, "disagree": 0, "too_close_to_tell": 2}, "mean_difference": 0.278, "mean_absolute_difference_as_percent_of_the_mean_size": 9.9, "mean_absolute_difference_in_changes_between_members_as_percent_of_their_mean_size": 13.4}, "r²SCAN against HSE06": {"on_each_member's_sign": {"agree": 4, "disagree": 0}, "on_each_pair's_order": {"agree": 4, "disagree": 0, "too_close_to_tell": 2}, "mean_difference": -0.122, "mean_absolute_difference_as_percent_of_the_mean_size": 4.4, "mean_absolute_difference_in_changes_between_members_as_percent_of_their_mean_size": 12.0}, "RPBE against HSE06": {"on_each_member's_sign": {"agree": 4, "disagree": 0}, "on_each_pair's_order": {"agree": 4, "disagree": 0, "too_close_to_tell": 2}, "mean_difference": -0.267, "mean_absolute_difference_as_percent_of_the_mean_size": 9.5, "mean_absolute_difference_in_changes_between_members_as_percent_of_their_mean_size": 9.2}}}]}